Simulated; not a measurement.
{"formula": "C8H7BF3K", "space_group": "Pca2_1", "property": "electric field gradients and quadrupole couplings", "method": {"name": "r²SCAN+rVV10", "program": "dft", "known_error": "In our tests on 74 crystals, 83 quadrupole couplings of various elements lay typically 10% from the measured ones, and within 25% four times in five, though small ones can be far off."}, "notes": ["The gradients are for atoms at rest. Vzz is the tensor's principal value of largest size. A coupling is the size of eQVzz/h, for the isotope's tabulated quadrupole moment Q (Stone, IAEA, INDC(NDS)-0833, 2021). A site's number counts its element's sites in the structure's order.", "Our tests had no ²H. Where water or a CH₃, NH₃ or NH₄ group turns, a measured coupling is an average, and can be far smaller.", "The remaining notes are on the crystal's structure and ground state.", "The gap in r²SCAN+rVV10 is typically 20 to 30% too narrow, by our tests."], "values": {"sites": {"K": {"Vzz_1e21_V_per_m2": 2.19, "asymmetry": 0.07, "isotope": "39K", "quadrupole_coupling_size_MHz": 3.19, "highest_NQR_line_MHz": 1.6}, "B": {"Vzz_1e21_V_per_m2": -1.82, "asymmetry": 0.08, "Vzz_axis": "towards a neighbouring C", "isotope": "11B", "quadrupole_coupling_size_MHz": 1.79, "highest_NQR_line_MHz": 0.896}, "C1": {"Vzz_1e21_V_per_m2": 3.01, "asymmetry": 0.11}, "C2": {"Vzz_1e21_V_per_m2": 2.89, "asymmetry": 0.26}, "C3": {"Vzz_1e21_V_per_m2": 3.21, "asymmetry": 0.55}, "C4": {"Vzz_1e21_V_per_m2": 3.45, "asymmetry": 0.64}, "C5": {"Vzz_1e21_V_per_m2": 2.94, "asymmetry": 0.08}, "C6": {"Vzz_1e21_V_per_m2": 3.11, "asymmetry": 0.08}, "C7": {"Vzz_1e21_V_per_m2": 3.07, "asymmetry": 0.13}, "C8": {"Vzz_1e21_V_per_m2": 3.13, "asymmetry": 0.14}, "H1": {"Vzz_1e21_V_per_m2": 2.86, "asymmetry": 0.06, "isotope": "2H", "quadrupole_coupling_size_MHz": 0.197, "highest_NQR_line_MHz": 0.151}, "H2": {"Vzz_1e21_V_per_m2": 2.76, "asymmetry": 0.07, "isotope": "2H", "quadrupole_coupling_size_MHz": 0.191, "highest_NQR_line_MHz": 0.146}, "H3": {"Vzz_1e21_V_per_m2": 2.81, "asymmetry": 0.02, "isotope": "2H", "quadrupole_coupling_size_MHz": 0.194, "highest_NQR_line_MHz": 0.147}, "H4": {"Vzz_1e21_V_per_m2": 2.84, "asymmetry": 0.06, "isotope": "2H", "quadrupole_coupling_size_MHz": 0.196, "highest_NQR_line_MHz": 0.15}, "H5": {"Vzz_1e21_V_per_m2": 2.88, "asymmetry": 0.05, "isotope": "2H", "quadrupole_coupling_size_MHz": 0.199, "highest_NQR_line_MHz": 0.152}, "H6": {"Vzz_1e21_V_per_m2": 2.86, "asymmetry": 0.06, "isotope": "2H", "quadrupole_coupling_size_MHz": 0.197, "highest_NQR_line_MHz": 0.151}, "H7": {"Vzz_1e21_V_per_m2": 2.84, "asymmetry": 0.07, "isotope": "2H", "quadrupole_coupling_size_MHz": 0.196, "highest_NQR_line_MHz": 0.151}, "F1": {"Vzz_1e21_V_per_m2": 13.3, "asymmetry": 0.06}, "F2": {"Vzz_1e21_V_per_m2": 13.7, "asymmetry": 0.11}, "F3": {"Vzz_1e21_V_per_m2": 13.8, "asymmetry": 0.01}}}, "structure": {"cell": {"a": 6.95, "b": 18.627, "c": 7.01}, "sites": [["K", "4a", 0.0643, 0.0756, -0.0245], ["B", "4a", 0.0318, 0.8967, -0.0155], ["C", "4a", 0.0025, 0.5557, 0.3133], ["C", "4a", 0.0167, 0.3052, 0.6608], ["C", "4a", 0.0334, 0.2345, 0.5715], ["C", "4a", 0.0766, 0.8241, 0.0951], ["C", "4a", 0.1206, 0.6775, 0.3003], ["C", "4a", 0.1298, 0.6086, 0.3754], ["C", "4a", 0.135, 0.4277, 0.6762], ["C", "4a", 0.1445, 0.3589, 0.6012], ["H", "4a", 0.01, 0.5019, 0.3722], ["H", "4a", 0.151, 0.2313, 0.4687], ["H", "4a", 0.1967, 0.8214, 0.1955], ["H", "4a", 0.221, 0.718, 0.3501], ["H", "4a", 0.236, 0.4682, 0.6285], ["H", "4a", 0.2367, 0.5964, 0.4835], ["H", "4a", 0.252, 0.3461, 0.4943], ["F", "4a", 0.061, 0.0507, 0.6054], ["F", "4a", 0.0986, 0.1143, 0.33], ["F", "4a", 0.1956, 0.9322, 0.9081]], "relaxed_in": "r²SCAN+rVV10", "starting_structure": "a measured one from the Crystallography Open Database"}, "ground_state": {"method": "r²SCAN+rVV10", "program": "dft", "energy_above_hull_meV_per_atom": 142, "magnetic_order": "none"}, "notes_on_the_results": {"notes": ["Among the atoms of B, Vzz lies along 4 different directions.", "By Löwdin's projections, B's p orbital along the axis of Vzz holds 0.71 electrons, and the two across it 0.48 each on average. These counts move charge from anions to cations, so they compare only between sites with like neighbours, and to about 0.03 electron. In our tests such counts followed large changes of a gradient, but not always those of about 10%."]}, "run_times": {"this_property": ["r²SCAN+rVV10 single point with electric field gradients (80 atoms, 50 k-points): 42 s on 16 vCPUs (AMD EPYC).", "r²SCAN+rVV10 single point (80 atoms, 50 k-points): 84 s on 16 vCPUs (AMD EPYC).", "Together these used 34 vCPU-minutes."]}}